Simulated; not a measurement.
{"film": "amorphous InGaZnO₄ of low density (5.53 g/cm³)", "defect": "one added H", "method": "Plane-wave PAW DFT in VASP 6.6.1, with the potentials In_d, Ga_d_GW, Zn, O and H, at 450 eV, in a periodic amorphous cell of about 72 metal atoms, made self-consistent at the one k-point (¼, ¼, ¼). Each run begins with a rough one in PBEsol, which in a charged cell gives a BRMIX warning, as it starts from neutral atoms. Every run is a single point at a structure that r²SCAN relaxed in our DFT code, in a cell that a learned potential had quenched. A defect's structure is a minimum from a search about one site. It needn't be the lowest there, nor its charge the stable one. The cell has one defect for about 100 O, and a uniform background cancels any charge. Its O are matched to the perfect film's by the least movement, which also names any vacant site, and a distance from the defect is from the nearest of that site and its H. r²SCAN and LAK are meta-GGAs, and HSE06 is a screened hybrid. A quadrupole coupling, as NMR sees it, is C_Q = eQV_zz/h, where V_zz is the largest principal value in size of the electric field gradient at the nucleus, with the atoms at rest and no spin. η is that tensor's asymmetry, from 0 to 1, and near 1 the sign of C_Q means little. Q is 2.85783 for ²H, −25.58 for ¹⁷O, 772 for ¹¹⁵In, 107 for ⁷¹Ga and 122 for ⁶⁷Zn, in mb (Pyykkö, Mol. Phys. 116, 1328, 2018), the last good to 8%. The cores are frozen, so their polarisation is left out. The atoms described are any H, any hydroxyl's O, the nearest metal to any H on metal and, where electrons are trapped, the nearby metal or pair of metals whose spheres gain most s electrons in r²SCAN. Beside an H, those must also match the metals that hold the electrons in our DFT code. If that leaves no O or no metal, the most changed one is added, which is that within 4 Å whose 1s level the defect moves most, up or down. In, Ga and Zn count as bonded to O within 2.65, 2.35 and 2.5 Å, and to H within 2.45, 2.2 and 2.25, and H to O within 1.3.", "film's_making": "The film is modelled by 8 cubic, periodic and stoichiometric cells of 168 atoms, with no surface and no hydrogen of their own. A learned potential cooled each from a melt, at 10 K/ps from 1,900 to 700 K, in a swollen box that it then released, which left it less dense, with wider voids. r²SCAN relaxed the cells to zero pressure, though a cube keeps a shear stress of about 1 GPa, and aged them: it put a vacancy (neutral, and +2) or a proton at each O, or a hydride beside each metal atom, relaxed, undid that and relaxed again, and kept any form that was over 0.04 eV lower with no O–O or metal–metal bond. A wider search can still find lower ones. A sputtered or ALD film isn't made so, and its structure may differ.", "known_errors": "Against PySCF's r²SCAN with all electrons in 11 small molecules, the gradients at In, Ga and Zn were on average 10 to 12% too small with the usual potentials, and 2 to 4% with semicore ones, which free the next s and p shells. With either they were about 4% too small at O, and 3% too large at H. In four cells of amorphous InGaZnO₄, semicore potentials raised In's by 10%, Ga's by 9% and Zn's by 4%. No value here is corrected for that. In five defects' cells with the usual potentials, a cutoff of 600 eV or four k-points moved an element's in r²SCAN by under 1% on average. No larger cell was tried, and no second code has repeated a film.", "lab_check": "Against seven measured couplings of Zn, Ga and O in crystalline oxides and hydroxides, r²SCAN's median miss was 20%, which misses our bar of 15%, LAK's 20% and HSE06's 18%. r²SCAN's were 20 to 26% too small at three Ga, 43% at the one Zn, and up to 17% too large at three O. With semicore potentials, which we tried afterwards, its median miss was 18%. We found none at In or H, or in a film.", "series": "Quadrupole couplings: added H atoms in amorphous InGaZnO₄ of low density (5.53 g/cm³)", "cell": {"name": "cell 1, site 110", "atoms_with_no_defect": "In24 Ga24 Zn24 O96", "side_Å": 13.11, "film's_density_g/cm³": 5.53}, "charge": "−1", "hydrogen_is": "H on metal", "atoms_within_4_Å_of_the_defect_or_described_below,_by_their_numbers_in_this_cell,_xyz_in_Å": "H 168: 0.00 0.00 0.00; In 21: -0.32 -1.77 0.65; In 10: 1.92 0.31 -0.52; Zn 70: -0.80 1.78 0.99; O 88: 1.15 2.06 0.51; O 73: 1.78 -1.81 0.10; O 110: -2.13 1.51 -0.32; O 160: -2.30 -1.15 1.11; O 116: -0.54 -2.39 -1.47; O 78: 1.52 -0.03 -2.53; O 131: 0.95 -1.32 2.52; O 113: -1.07 0.93 2.78; Ga 46: -1.88 1.57 -2.11; O 133: -0.22 2.34 -2.32; Zn 53: -3.34 -0.03 -0.02; Zn 66: 2.21 1.52 2.17; O 165: 3.28 0.06 1.23; Zn 56: 0.67 3.32 -0.92; O 97: -2.01 -0.14 -2.87; Zn 52: -2.33 -1.93 -2.01; Ga 32: 2.73 -1.65 1.80; Ga 33: -2.57 -0.23 2.67; Ga 36: 0.16 -0.24 3.76; Ga 41: 0.83 1.39 -3.47; In 1: 1.15 -2.04 -3.12", "about_this_form": ["This form came from a search for H on metal, which usually isn't the lowest at this charge: in r²SCAN a hydroxyl beside a metal–metal bond is often lower."], "nuclei": [{"nucleus": "²H of atom 168", "is": "an H on metal", "neighbours_(and_how_many_O_each_metal_has)": "In at 1.91 Å (5 O), In at 2.02 Å (5 O), Zn at 2.18 Å (4 O); nearest O at 2.42 and 2.54 Å", "C_Q_MHz": {"r²SCAN": 0.033, "LAK": 0.034, "HSE06": 0.033}, "η": {"r²SCAN": 0.9, "LAK": 0.91, "HSE06": 0.9}}, {"nucleus": "¹⁷O of atom 73", "is": "the most changed O within 4 Å", "neighbours_(and_how_many_O_each_metal_has)": "Ga at 1.96 Å (5 O), Zn at 1.96 Å (4 O), In at 2.17 Å (5 O), In at 2.22 Å (5 O)", "from_the_defect_Å": 2.54, "in_the_perfect_film": "Zn at 2.03 Å (4 O), Ga at 2.05 Å (5 O), In at 2.13 Å (5 O), In at 2.18 Å (5 O)", "moved_from_there_Å": 0.2, "in_the_perfect_film_in_r²SCAN": {"C_Q_MHz": -2.3, "η": 0.79}, "C_Q_MHz": {"r²SCAN": 2.18, "LAK": 2.16, "HSE06": 2.2}, "η": {"r²SCAN": 0.92, "LAK": 0.91, "HSE06": 0.93}}, {"nucleus": "¹¹⁵In of atom 21", "is": "the nearest metal to an H on metal", "neighbours": "O at 2.11, 2.12, 2.17, 2.21 and 2.31 Å; H at 1.91 Å; nearest metal Ga at 3.27 Å", "from_the_defect_Å": 1.92, "in_the_perfect_film": "O at 2.06, 2.07, 2.13, 2.17 and 2.26 Å; nearest metal Zn at 3.23 Å", "moved_from_there_Å": 0.12, "in_the_perfect_film_in_r²SCAN": {"C_Q_MHz": -152, "η": 0.38}, "C_Q_MHz": {"r²SCAN": 185, "LAK": 186, "HSE06": 191}, "η": {"r²SCAN": 0.63, "LAK": 0.64, "HSE06": 0.63}}], "other_atoms_within_4_Å": {"columns": "the atom (and its neighbours), its distance from the defect in Å, C_Q in MHz in the perfect film in r²SCAN, the same here in r²SCAN, LAK and HSE06, and η here in r²SCAN", "rows": ["In 10 (5 O and 1 H, was 5 O) 2.02 -203 -166 -162 -174 0.53", "Zn 70 (4 O and 1 H, was 4 O) 2.18 -19.0 -16.8 -17.1 -17.4 0.81", "O 88 (InZn3) 2.42 3.13 3.30 3.13 3.37 0.43", "O 110 (GaZn2) 2.63 4.53 4.73 4.41 4.86 0.81", "O 160 (InGaZn) 2.80 -5.04 4.27 3.93 4.41 0.83", "O 116 (In2Zn2) 2.86 1.82 2.11 2.00 2.19 0.69", "O 78 (In2Ga) 2.95 6.46 6.47 6.03 6.71 0.10", "O 131 (InGa2) 3.00 4.97 4.72 4.44 4.91 0.98", "O 113 (InGa2Zn) 3.12 2.32 2.36 2.20 2.46 0.21", "Ga 46 (4 O) 3.23 -10.4 -10.4 -10.3 -10.8 0.48", "O 133 (Ga2Zn) 3.31 4.74 4.95 4.57 5.14 0.22", "Zn 53 (4 O) 3.34 43.0 42.2 42.7 42.4 0.39", "Zn 66 (4 O) 3.45 22.5 20.1 20.2 20.6 0.98", "O 165 (InGa2Zn) 3.50 -2.66 2.45 2.34 2.51 0.82", "Zn 56 (4 O) 3.51 14.7 14.1 14.3 14.2 0.70", "O 97 (Ga2Zn) 3.51 5.34 5.36 4.95 5.59 0.69", "Zn 52 (4 O) 3.62 27.7 29.1 29.5 29.1 0.62", "Ga 32 (5 O) 3.67 -18.6 -23.0 -23.1 -23.9 0.39", "Ga 33 (4 O) 3.72 -22.5 -20.5 -20.6 -21.6 0.89", "Ga 36 (5 O) 3.77 -20.7 -21.6 -21.7 -22.5 0.55", "Ga 41 (4 O) 3.83 -10.6 -12.3 -12.3 -12.7 0.39", "In 1 (5 O) 3.90 -189 -196 -194 -206 0.45"]}, "run_times": ["r²SCAN ground state, with core levels and field gradients, in VASP, 2 runs (168 to 169 atoms): 865 to 1,008 s each on 16 vCPUs (AMD EPYC).", "LAK ground state, with core levels and field gradients, in VASP (169 atoms): 1,086 s on 16 vCPUs (Intel Xeon).", "HSE06 ground state, with core levels and field gradients, in VASP (169 atoms): 3,445 s on 16 vCPUs (Intel Xeon)."]}